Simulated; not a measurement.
{"formula": "BiIrSe", "space_group": "P2_13", "property": "Pockels effect", "method": {"name": "r²SCAN perturbation theory for χ⁽²⁾, the Raman tensors, the Born charges and the vibrations at Γ, in a clamped cell at 0 K and at low optical frequency", "program": "The DFT code, with our own scripts for combining those by Veithen, Gonze and Ghosez's formula", "known_error": "In our tests on three crystals whose gaps in r²SCAN are under 1.5 eV, CdSe's r was 0.9 times the measured one, GaAs's 1.4 times, and CuCl's had the wrong sign."}, "notes": ["r is in Voigt's notation, with x, y and z along a, b and c. Symmetry gives the entries that aren't listed, and all change sign in the inverted crystal.", "Each largest value is over all polarisations of the light and directions of the field. The field's sense, which isn't given, is the one that makes r positive, and its parts' signs follow that.", "A field E changes the refractive index n by −n³rE/2.", "A direction in square brackets is a lattice vector's.", "If spin–orbit coupling, which this response leaves out, makes the real gap narrower than r²SCAN's is without it, the electrons' response is probably larger, and if it closes or inverts the gap these values don't hold.", "The tests that give the known error had no compound of Bi.", "The remaining notes are on the crystal's structure and ground state.", "Without spin–orbit coupling, the gap in r²SCAN of a compound of Pb, Bi or Po can be far wider than the real one, as it is in PbTe and Bi₂Te₃.", "With spin–orbit coupling a gap in r²SCAN is usually too narrow, so it needn't be nearer the real one than the gap without."], "structure": {"cell": {"a": 6.345}, "sites": [["Bi", "4a", 0.3703, 0.3703, 0.3703], ["Ir", "4a", 0.0132, 0.0132, 0.0132], ["Se", "4a", 0.6208, 0.6208, 0.6208]], "relaxed_in": "r²SCAN", "starting_structure": "a calculated one from the Materials Project"}, "values": {"largest_r_pm_per_V": 1.17, "largest_n3r_pm_per_V": 112, "largest_n3r_over_the_permittivity_along_the_field_pm_per_V": 4.09, "of_the_largest_r": {"light_polarised": "along [111]", "field": "along [111]", "electrons_part_pm_per_V": 1.0, "ions_part_pm_per_V": 0.17, "clamped_permittivity_along_the_field": 27.5, "vibrations_that_give_most": [{"frequency_cm-1": 137, "part_pm_per_V": 0.13, "kinetic_energy": "90% on Ir"}, {"frequency_cm-1": 85, "part_pm_per_V": 0.09, "kinetic_energy": "52% on Bi, 35% on Ir and 12% on Se"}, {"frequency_cm-1": 213, "part_pm_per_V": -0.04, "kinetic_energy": "79% on Se and 11% on Ir"}]}, "r_pm_per_V": {"r41": 1.02}, "electrons_parts_pm_per_V": {"r41": 0.87}, "ions_parts_pm_per_V": {"r41": 0.15}, "refractive_index": 4.574}, "ground_state": {"method": "r²SCAN", "program": "dft", "energy_above_hull_meV_per_atom": 0, "magnetic_order": "none"}, "notes_on_the_results": {"notes": ["The electrons' response keeps r²SCAN's own gap, which is about 0.9 eV on its k-mesh, though a mesh can miss the band edges. The cell is clamped, as above its acoustic resonances, so the part that a piezoelectric strain adds is left out.", "The product n³r is largest for about the same light and field as r.", "The ratio of n³r to the clamped permittivity along the field is largest for about the same light and field as r."]}, "run_times": {"this_property": ["r²SCAN DFPT Raman tensors and χ⁽²⁾ with their ground state (12 atoms, 4×4×4 k-mesh, 6×6×6 k-mesh for the density and further k-points of its own for the field's response): 1.7 min on 16 vCPUs (AMD EPYC).", "r²SCAN DFPT Γ-point phonons, permittivity and Born charges with their ground state (12 atoms, 5×5×5 k-mesh, further k-points of its own for the field's response): 78 s on 16 vCPUs (AMD EPYC).", "Together these used 48 vCPU-minutes."]}}